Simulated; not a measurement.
{"formula": "Pd2Au8Sn", "space_group": "C2/m", "property": "Bader charges", "method": {"name": "r²SCAN, with Bader's analysis of the density", "program": "our DFT code", "known_error": "In our tests on over 100 crystals, our DFT code's and VASP's mean charges of an element differed by 0.01 e in the median, and by about 0.3 e at most, in perchlorates, where our DFT code's match a calculation with all the electrons."}, "notes": ["Sites are numbered by element in the order of the structure's list, and are given only where an element's atoms differ by 0.05 e or more.", "A Bader charge is not an oxidation state: in a salt it's usually smaller, and in an alloy it also counts how the atoms share the space.", "Our own script averages the atoms' charges, and gives any maximum of the density on a bond between two like atoms of a non-metal or metalloid to those atoms.", "Electrons between the atoms, as in an electride, count as an atom's unless the density has a maximum there.", "The values leave out spin–orbit coupling."], "values": {"mean_charges_e": {"Pd": 0.07, "Au": -0.13, "Sn": 0.92}, "charges_of_unlike_sites_e": {"Au1": -0.11, "Au2": -0.1, "Au3": -0.17, "Au4": -0.14}, "mean_basin_volumes_Å3": {"Pd": 15.5, "Au": 18.1, "Sn": 16.4}}, "structure": {"cell": {"a": 14.72, "b": 4.162, "c": 6.541, "beta": 106.49}, "sites": [["Pd", "4i", 0.2727, 0, 0.3628], ["Au", "4i", 0.0957, 0, 0.4571], ["Au", "4i", 0.1835, 0, 0.9099], ["Au", "4i", 0.3591, 0, 0.8069], ["Au", "4i", 0.4515, 0, 0.2767], ["Sn", "2a", 0, 0, 0]], "relaxed_in": "r²SCAN", "starting_structure": "a calculated one from the Alexandria database"}, "ground_state": {"method": "r²SCAN", "program": "our DFT code", "energy_above_hull_meV_per_atom": 87, "magnetic_order": "none"}, "run_times": {"this_property": ["Our DFT code, r²SCAN single point with Bader charges (11 atoms, 450 k-points): 9 s on 16 vCPUs (AMD EPYC)."]}}